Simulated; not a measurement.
{"formula": "V4SnC2P", "space_group": "P-6m2", "property": "plasma frequency and Fermi velocity", "method": {"name": "r²SCAN", "program": "The DFT code and BoltzTraP2 26.3.1", "known_error": "In our tests on 28 metals, its plasma frequencies missed the measured ones by 13% in the median and were mostly too high, most of all in the magnets Fe and FeSn, at 1.7 and 2.6 times the measured."}, "notes": ["BoltzTraP2 interpolated the bands from 1254 irreducible k-points. The sums over the Fermi surface are at 300 K, without spin–orbit coupling. The plasma frequency is Drude's, unscreened. All electrons are taken to have one mean free path λ, which isn't calculated. Correlations that make electrons heavier are left out.", "These are the figures of the magnetic order that is given, and can change much with that order.", "The remaining notes are on the crystal's structure and ground state.", "r²SCAN puts grey tin, the reference for Sn, about 0.1 eV per atom too far below white tin, the metal (against the real difference in Mehl et al., arXiv:2010.07168). So a metal's formation energy can be about 0.1 eV too high for each Sn atom, as our fit to measured intermetallics also finds, with a wide scatter. That changes its energy above the hull only where elemental Sn is a competing phase.", "r²SCAN can give a metal moments that are too large, or that the real one lacks, and can choose the wrong order."], "caution": "The crystal's structure or ground state is in some doubt; see the notes after the results.", "values": {"plasma_frequency_eV": 2.93, "rms_fermi_velocity_1e5_m_per_s": 2.68, "resistivity_times_mean_free_path_1e-16_ohm_m2": 17.3, "lowest_plasma_frequency_eV": 2.16, "highest_plasma_frequency_eV": 3.25, "resistivity_times_mean_free_path_along_best_axis_1e-16_ohm_m2": 14.3, "resistivity_times_mean_free_path_along_worst_axis_1e-16_ohm_m2": 30.6}, "structure": {"cell": {"a": 3.069, "c": 11.993}, "sites": [["V", "2g", 0, 0, 0.3645], ["V", "2h", "1/3", "2/3", 0.189], ["Sn", "1a", 0, 0, 0], ["C", "2i", "2/3", "1/3", 0.2718], ["P", "1d", "1/3", "2/3", 0.5]], "relaxed_in": "r²SCAN", "starting_structure": "a calculated one from the Open Quantum Materials Database"}, "ground_state": {"method": "r²SCAN", "program": "dft", "energy_above_hull_meV_per_atom": 73, "magnetic_order": "antiferromagnetic"}, "notes_on_the_results": {"notes": ["The plasma frequency is 3.25 eV in the ab plane and 2.16 along c, with a root mean square of 2.93. On their own k-mesh, these sums have 0.56 states per eV and atom at the Fermi level.", "The resistivity times λ is 14.3 × 10⁻¹⁶ Ω m² in the ab plane and 30.6 along c, with a harmonic mean of 17.3.", "The remaining notes are on the crystal's structure and ground state.", "In its magnetic order, a distortion shifts atoms by up to 0.01 Å, which is averaged out in the structure that is given."]}, "run_times": {"this_property": ["r²SCAN single point with band energies, 8 runs (16 atoms, 640 k-points, spin-polarised): from 56 s (bands at 80 k-points) to 2.5 min (bands at 320 k-points) on 16 vCPUs (Intel Xeon), summing to 14 min.", "BoltzTraP2, band interpolation and Boltzmann transport, 4 runs (16 atoms, 14 bands): from 4 s (80 irreducible k-points) to 10 s (1,254 irreducible k-points) on 4 vCPUs (AMD EPYC), summing to 26 s.", "Together these used 3.8 vCPU-hours."]}}